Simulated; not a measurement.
{"formula": "Gd2TeI2", "space_group": "R-3m", "property": "orbital make-up of the electronic states", "method": {"name": "r²SCAN+rVV10, with Löwdin's projections of the states", "program": "our DFT code", "known_error": "In our tests on 61 crystals, our DFT code and VASP agreed within 0.05 eV on a centre and 1 point on a share nine times in ten, but another choice of orbitals often changes a share by 10 to 60% of itself, and typically moves a centre by 0.1 eV, or by 0.3 for an early metal's d and 0.7 for a metal's p."}, "notes": ["Our DFT code projects the states on free atoms' orbitals, made orthogonal by Löwdin's method, and our own script averages over energy, so counts and shares are approximate.", "A shell's centre is the mean energy of the middle 80% of its filled states, over all its element's atoms, and its marks are the means around their 10% and 90% points. Its count includes its share of the bonds, so a formally empty shell has one too.", "r²SCAN puts Gd's filled 4f states about 3 eV too high, and its empty ones too low.", "Energies are from the Fermi level, and states are counted down to −12 eV, or −17 for Gd 5d, Te 5s, Te 5p and I 5p. A shell may have gaps between its marks, so its centre is a mean and needn't be a level. Weight in a distant band can pull a mark far out, and the centre too.", "Densities of states are of both spins, and are converged to about 5%, except beside narrow peaks and in dips. Those at the Fermi level are averaged over about 0.1 eV, so beside a steep edge they take in its tail.", "The rest of the states lies in shells that aren't named, such as most elements' outer s, or in no orbital, as between the atoms. Most metals' empty p shells aren't projected on, so their neighbours' counts and shares take in part of that weight.", "The d shell of Gd is wide enough to take in part of the neighbours' states, so its weight in the filled states and at the Fermi level can be too high.", "These states are calculated without spin–orbit coupling, which would split Gd 4f, I 5p and Te 5p.", "The remaining notes are on the crystal's structure and ground state.", "Without a U, r²SCAN+rVV10 can turn an insulating oxide or halide with moments into a metal."], "caution": "The crystal's structure or ground state is in some doubt; see the notes after the results.", "structure": {"cell": {"a": 4.353, "c": 31.782}, "sites": [["Gd", "6c", 0, 0, 0.386], ["Te", "3a", 0, 0, 0], ["I", "6c", 0, 0, 0.2196]], "relaxed_in": "r²SCAN+rVV10", "starting_structure": "a calculated one from the Alexandria database"}, "values": {"filled_shells": {"Gd 5d": {"electrons_per_atom": 2.2, "centre_eV": null, "lower_mark_eV": null, "upper_mark_eV": -0.3}, "Gd 4f": {"electrons_per_atom": 7.1, "centre_eV": -6.32, "lower_mark_eV": -6.4, "upper_mark_eV": -6.3}, "Te 5s": {"electrons_per_atom": 1.6, "centre_eV": -12.85, "lower_mark_eV": -13.0, "upper_mark_eV": -12.7}, "Te 5p": {"electrons_per_atom": 4.3, "centre_eV": -4.55, "lower_mark_eV": -5.8, "upper_mark_eV": -3.6}, "I 5p": {"electrons_per_atom": 5.2, "centre_eV": -4.45, "lower_mark_eV": -5.5, "upper_mark_eV": -3.6}}, "states_at_the_fermi_level_per_eV_per_atom": 0.32, "mean_states_per_eV_per_atom_in_ranges_from_the_fermi_level": {"−1.5 to 0 eV": 0.27, "−0.3 to 0 eV": 0.43, "0 to 0.3 eV": 0.43, "0 to 1.5 eV": 2.2}, "shares_at_the_fermi_level_percent": {"Gd 5d": 75, "Gd 4f": 13, "I 5p": 4, "Te 5p": 2, "the rest": 6}, "states_at_the_fermi_level_per_eV_per_atom_of_its_element": {"Gd 5d": 0.61, "Gd 4f": 0.11, "Te 5s": 0.001, "Te 5p": 0.029, "I 5p": 0.031}}, "ground_state": {"method": "r²SCAN+rVV10", "program": "our DFT code", "energy_above_hull_meV_per_atom": 35, "magnetic_order": "antiferromagnetic"}, "notes_on_the_results": {"notes": ["Part of Gd 5d lies far down, among the s bands, which pull its lower mark down to −9.7 eV, and can pull its centre too, which comes out at −3.36 eV, so neither is given as a value.", "Within 1.5 eV of the Fermi level the density of states, per eV and atom and averaged over about 0.1 eV, is highest (10.28) at +0.75 eV. It stays above half of that from +0.63 to +0.88 eV. Unaveraged, it is under 0.002, as in a gap or a very light band, from about −2.91 to −1.21 eV.", "The remaining notes are on the crystal's structure and ground state.", "In its magnetic order, a distortion strains the crystal by up to 1.9% and shifts atoms by up to 0.02 Å, which is averaged out in the structure that is given.", "r²SCAN+rVV10 can choose the wrong magnetic order in a metal."]}, "run_times": {"this_property": ["Our DFT code, r²SCAN+rVV10 single point with density of states (10 atoms, 160 k-points, 945-point k-mesh for the density of states, spin-polarised): 2.3 min on 16 vCPUs (Intel Xeon)."]}}